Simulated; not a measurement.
{"formula": "BaPdS2", "space_group": "Cmcm", "property": "point defect", "of": {"defect": "Pm on Pd's site"}, "method": {"name": "r²SCAN+rVV10 supercell at one k-point, searched from several starting structures in PBEsol, corrected for its size, and set against HSE06's band edges, with the 4f electrons of Pm held in the core, as many as Pm³⁺ has", "program": "VASP 6.6.1, with our DFT code for the band edges and the permittivity, and pydefect 0.10.1 for the correction", "known_error": "This sort of defect wasn't checked systematically, but donors' levels deeper than 0.1 eV were 0.4 eV from measured ones on average, and anion vacancies' 0.6 eV; any level at which the 4f shell of Pm gains or loses an electron is missing, and so is any charge that needs one; formation energies were 0.5 eV off for Schottky and Frenkel pairs, nearly all in halides, and a like calculation of neutral oxygen vacancies was 0.8 eV off."}, "notes": ["Only the nearest neighbours are listed, so longer bonds may be left out."], "caution": "Some of these results are doubtful; see the notes after them.", "values": {"host_band_gap_eV": 1.19, "stable_charges": [1, 0], "further_charges_may_be_stable": true, "transition_levels": [{"charges": "+1/0", "above_valence_band_eV": null, "below_conduction_band_eV": null}], "formation_energy_with_fermi_level_at_valence_band_top_eV": {"+1": 1.2, "0": null}, "formation_energy_with_fermi_level_in_mid_gap_eV": 1.79, "growth_for_these_energies": {"favours_the_defect": "most", "chemical_potentials_from_elements_at_0_K_eV": {"Pm": -5.06, "Pd": -0.19}, "in_equilibrium_with": ["the phases into which the crystal would decompose, in its place", "solid PdS from the Materials Project", "solid PmPd₃S₄ (structure by analogy)"]}, "unpaired_electrons_outside_4f_shells": {"+1": 0, "0": 1}}, "structure": {"cell": {"a": 6.782, "b": 10.663, "c": 5.6}, "sites": [["Ba", "4c", 0, 0.3496, 0.25], ["Pd", "4a", 0, 0, 0], ["S", "8g", 0.2374, 0.0965, 0.25]], "relaxed_in": "r²SCAN+rVV10", "starting_structure": "a calculated one from the Materials Project"}, "ground_state": {"method": "r²SCAN+rVV10", "program": "our DFT code", "energy_above_hull_meV_per_atom": 15, "magnetic_order": "none"}, "notes_on_the_results": {"notes": ["Charges from +1 to −1 were calculated, in a supercell of 48 atoms whose images lie 10.7 Å apart. There, at one mean-value k-point, away from Γ, VASP relaxed ten defect structures with PBEsol, and then, with r²SCAN+rVV10, the best at each charge that the defect held. A relaxation stops, often at its first step in the second functional, once it is predicted to gain under 4 meV more in the first or 8 meV in the second, and that gain is counted. One that runs out of steps may have up to 50 meV left. The size correction (after Kumagai and Oba) uses a static permittivity of 10 to 27 by axis, from our DFT code's perturbation theory with r²SCAN. That functional gives this crystal a direct gap of only 0.32 eV, so the permittivity is a rough one, from a coarse k-mesh that avoids the points of high symmetry.", "Aligned by the mean electrostatic potential, HSE06's valence-band top lies 0.67 eV below r²SCAN+rVV10's, and its conduction-band bottom 0.24 eV above r²SCAN+rVV10's, whose gap is 0.28 eV with the supercell's settings. Unless it is said below, a deep level stays put while those edges move, so its depth changes by that edge's shift.", "It isn't known whether the defect can turn negative.", "At a charge of +1, it has 4 S at 2.66 to 2.78 Å and 2 Pd at 2.74 to 3.11 Å, where Pd had 4 S at 2.37 Å and 2 Pd at 2.80 Å, and lies 1.0 Å off the site. At a charge of 0 the defect has the localised electron. 34% of its orbital is on one Pd, with 9% on another Pd and 29% in all on four S nearby. The first Pd's 4 bonds to S, of 2.36 to 2.40 Å, lengthen by between 0.08 and 0.13 Å. Farther out, one Pm at 3.11 Å moves most, by 0.64 Å.", "These energies put the crystal 15 meV per atom above its competing phases of other formulas, which is within the functional's error, so it is taken as level with them, which narrows the chemical potentials' range or fixes them.", "The 4f electrons of Pm are held in the core, so any band edge, level or trapping that they would bring is left out. Not every starting structure settled in the search for a distortion that traps an electron at a charge of +1, so a lower state at a charge of 0 may have been missed. At a charge of −1 the extra electrons spread widely from each of the search's usual starting structures that settled in PBEsol, whose conduction band lies too low. So three distorted starting structures were relaxed again at a k-point where that band lies 0.19 eV higher. None gave a settled structure with those electrons localised in the gap. A DX centre isn't ruled out.", "These further numbers aren't settled. The distortion that traps the electron costs 0.58 eV, so that its light would peak at 0.58 eV.", "At a charge of 0 the electron is loosely trapped. In our tests such ones came out up to 1.1 eV deeper than in HSE06, so that charge's energy and levels aren't settled.", "These numbers aren't settled, and are only for information. With the Fermi level at the valence-band top, the formation energy came out at 2.36 eV at a charge of 0. A localised carrier's energy is from an orbital of the distorted cell without it, and moves with its band edge from r²SCAN to HSE06. Counted from the valence-band top, the runs put the level (+1/0) at 1.16 eV.", "The supercell's shape and volume were held, and the strain around this Pm reaches its images, so the formation energies may be too high or too low.", "The remaining notes are on the crystal's structure and ground state.", "In r²SCAN+rVV10, a gap as narrow as this crystal's is often half the real one, or less."]}, "run_times": {"this_property": ["Our DFT code, r²SCAN single point, 2 runs (8 atoms): 9 s (48 k-points) and 11 s (192 k-points) on 4 vCPUs (AMD EPYC).", "Our DFT code, r²SCAN single point with band energies, 3 runs (8 atoms): from 6 s (105 k-points, bands at 4 k-points) to 20 s (120 k-points, bands at 108 k-points) on 4 vCPUs (AMD EPYC), summing to 37 s.", "Our DFT code, HSE06 single point with band energies (8 atoms, 105 k-points, bands at 1 k-point): 78 s on 16 vCPUs (AMD EPYC).", "Our DFT code, r²SCAN DFPT permittivity and Born charges with their ground state (8 atoms, 48 k-points): 3.3 min on 4 vCPUs (AMD EPYC).", "Our DFT code, r²SCAN DFPT Γ-point phonons with their ground state (8 atoms, 48 k-points): 5.0 min on 16 vCPUs (AMD EPYC).", "pydefect, finite-size charge corrections, 14 runs: 2 to 4 s each on 4 vCPUs, summing to 34 s.", "Its runs, timed or not, include those on the perfect crystal, and any on an element, but not those behind its hull of competing phases."]}}